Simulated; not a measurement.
{"series": "A metal's adatom takes a ligand from the terrace and desorbs (the metal and its face: Cu on Cu(100); the element that it takes: I; the atoms of that element that it already has: 1; its other ligands, which are O atoms: 0)", "what_changes": "the atoms of that element on the cell's terrace", "about": "These values are gathered from the members' own records, and the series may have further members that aren't given here. A pair of members is compared in the methods that have both. The methods disagree on it if two put it in opposite orders, each by more than any stated margin, and it's otherwise too close to tell if one is within that margin. Signs are counted likewise. A percentage is null where the mean size is within the margin. Agreement between methods doesn't show that they're right.", "quantities": [{"quantity": "the barrier to the ligand's uptake, from the lowest earlier minimum, in eV", "methods_and_checks": ["Plane-wave PAW DFT on slabs in the DFT code, with no zero-point terms. A learned potential proposed the structures, r²SCAN+rVV10 converged them, and any other method is a single point on those. This sort of step hasn't been checked against measurements. In a related check of 14 measured bonds of H, O, Cl and I atoms to metals, r²SCAN+rVV10 overbound by a mean 12% (28% in the four with a halogen), where RPBE erred by 5%. RPBE has no dispersion term, so can put a state that dispersion binds, as it does a large adsorbed molecule, far too high. The methods' agreement is therefore also counted without it. Each member's path starts from just one arrangement. So a difference of several tenths of an eV, or as much as a barrier itself, may only reflect the side from which the ligand comes, or a missed path."], "members": [{"member": "1", "note": "Its own record lists a doubt. One of its adsorbed product's ligands still sits in a hollow of the terrace. The barrier's saddle is that of the approach across the terrace, with the new bond's atoms still 3.9 Å apart.", "r²SCAN+rVV10": 0.22, "rev-vdW-DF2": 0.18, "RPBE": 0.15}, {"member": "4", "note": "Its own record lists a doubt. Its path ends 0.35 eV above the lowest adsorbed product found.", "r²SCAN+rVV10": 0.02, "rev-vdW-DF2": 0.01, "RPBE": 0.0}], "agreement": {"margin": 0.03, "all methods but RPBE": {"on_each_member's_sign": {"agree": 1, "disagree": 0, "too_close_to_tell": 1}, "on_each_pair's_order": {"agree": 1, "disagree": 0}}, "all methods": {"on_each_member's_sign": {"agree": 1, "disagree": 0, "too_close_to_tell": 1}, "on_each_pair's_order": {"agree": 1, "disagree": 0}}, "rev-vdW-DF2 against r²SCAN+rVV10": {"on_each_member's_sign": {"agree": 1, "disagree": 0, "too_close_to_tell": 1}, "on_each_pair's_order": {"agree": 1, "disagree": 0}, "mean_difference": -0.025, "mean_absolute_difference_as_percent_of_the_mean_size": 20.8, "mean_absolute_difference_in_changes_between_members_as_percent_of_their_mean_size": 15.0}, "RPBE against r²SCAN+rVV10": {"on_each_member's_sign": {"agree": 1, "disagree": 0, "too_close_to_tell": 1}, "on_each_pair's_order": {"agree": 1, "disagree": 0}, "mean_difference": -0.045, "mean_absolute_difference_as_percent_of_the_mean_size": 37.5, "mean_absolute_difference_in_changes_between_members_as_percent_of_their_mean_size": 25.0}}}, {"quantity": "the reaction energy of the ligand's uptake, to the lowest adsorbed product found, in eV", "methods_and_checks": ["Plane-wave PAW DFT on slabs in the DFT code, with no zero-point terms. A learned potential proposed the structures, r²SCAN+rVV10 converged them, and any other method is a single point on those. This sort of step hasn't been checked against measurements. In a related check of 14 measured bonds of H, O, Cl and I atoms to metals, r²SCAN+rVV10 overbound by a mean 12% (28% in the four with a halogen), where RPBE erred by 5%. RPBE has no dispersion term, so can put a state that dispersion binds, as it does a large adsorbed molecule, far too high. The methods' agreement is therefore also counted without it."], "members": [{"member": "1", "note": "Its own record lists a doubt. One of its adsorbed product's ligands still sits in a hollow of the terrace.", "r²SCAN+rVV10": 0.07, "rev-vdW-DF2": 0.07, "RPBE": 0.08}, {"member": "4", "note": "Its own record lists a doubt.", "r²SCAN+rVV10": -0.36, "rev-vdW-DF2": -0.31, "RPBE": -0.39}], "agreement": {"margin": 0.03, "all methods but RPBE": {"on_each_member's_sign": {"agree": 2, "disagree": 0}, "on_each_pair's_order": {"agree": 1, "disagree": 0}}, "all methods": {"on_each_member's_sign": {"agree": 2, "disagree": 0}, "on_each_pair's_order": {"agree": 1, "disagree": 0}}, "rev-vdW-DF2 against r²SCAN+rVV10": {"on_each_member's_sign": {"agree": 2, "disagree": 0}, "on_each_pair's_order": {"agree": 1, "disagree": 0}, "mean_difference": 0.025, "mean_absolute_difference_as_percent_of_the_mean_size": 11.6, "mean_absolute_difference_in_changes_between_members_as_percent_of_their_mean_size": 11.6}, "RPBE against r²SCAN+rVV10": {"on_each_member's_sign": {"agree": 2, "disagree": 0}, "on_each_pair's_order": {"agree": 1, "disagree": 0}, "mean_difference": -0.01, "mean_absolute_difference_as_percent_of_the_mean_size": 9.3, "mean_absolute_difference_in_changes_between_members_as_percent_of_their_mean_size": 9.3}}}, {"quantity": "the desorption energy of the lowest adsorbed product found, in eV", "methods_and_checks": ["Plane-wave PAW DFT on slabs in the DFT code, with no zero-point terms. A learned potential proposed the structures, r²SCAN+rVV10 converged them, and any other method is a single point on those. This sort of step hasn't been checked against measurements. In a related check of 14 measured bonds of H, O, Cl and I atoms to metals, r²SCAN+rVV10 overbound by a mean 12% (28% in the four with a halogen), where RPBE erred by 5%. RPBE has no dispersion term, so can put a state that dispersion binds, as it does a large adsorbed molecule, far too high. The methods' agreement is therefore also counted without it."], "members": [{"member": "1", "note": "Its own record lists a doubt. One of its adsorbed product's ligands still sits in a hollow of the terrace.", "r²SCAN+rVV10": 4.43, "rev-vdW-DF2": 3.7, "RPBE": 2.3}, {"member": "4", "note": "Its own record lists a doubt.", "r²SCAN+rVV10": 4.23, "rev-vdW-DF2": 3.56, "RPBE": 1.94}], "agreement": {"margin": 0.03, "all methods but RPBE": {"on_each_member's_sign": {"agree": 2, "disagree": 0}, "on_each_pair's_order": {"agree": 1, "disagree": 0}}, "all methods": {"on_each_member's_sign": {"agree": 2, "disagree": 0}, "on_each_pair's_order": {"agree": 1, "disagree": 0}}, "rev-vdW-DF2 against r²SCAN+rVV10": {"on_each_member's_sign": {"agree": 2, "disagree": 0}, "on_each_pair's_order": {"agree": 1, "disagree": 0}, "mean_difference": -0.7, "mean_absolute_difference_as_percent_of_the_mean_size": 16.2, "mean_absolute_difference_in_changes_between_members_as_percent_of_their_mean_size": 30.0}, "RPBE against r²SCAN+rVV10": {"on_each_member's_sign": {"agree": 2, "disagree": 0}, "on_each_pair's_order": {"agree": 1, "disagree": 0}, "mean_difference": -2.21, "mean_absolute_difference_as_percent_of_the_mean_size": 51.0, "mean_absolute_difference_in_changes_between_members_as_percent_of_their_mean_size": 80.0}}}, {"quantity": "the reaction energy, to the product in the gas, in eV", "methods_and_checks": ["Plane-wave PAW DFT on slabs in the DFT code, with no zero-point terms. A learned potential proposed the structures, r²SCAN+rVV10 converged them, and any other method is a single point on those. This sort of step hasn't been checked against measurements. In a related check of 14 measured bonds of H, O, Cl and I atoms to metals, r²SCAN+rVV10 overbound by a mean 12% (28% in the four with a halogen), where RPBE erred by 5%. RPBE has no dispersion term, so can put a state that dispersion binds, as it does a large adsorbed molecule, far too high. The methods' agreement is therefore also counted without it."], "members": [{"member": "1", "note": "Its own record lists a doubt. One of its adsorbed product's ligands still sits in a hollow of the terrace.", "r²SCAN+rVV10": 4.5, "rev-vdW-DF2": 3.77, "RPBE": 2.39}, {"member": "4", "note": "Its own record lists a doubt.", "r²SCAN+rVV10": 3.86, "rev-vdW-DF2": 3.24, "RPBE": 1.55}], "agreement": {"margin": 0.03, "all methods but RPBE": {"on_each_member's_sign": {"agree": 2, "disagree": 0}, "on_each_pair's_order": {"agree": 1, "disagree": 0}}, "all methods": {"on_each_member's_sign": {"agree": 2, "disagree": 0}, "on_each_pair's_order": {"agree": 1, "disagree": 0}}, "rev-vdW-DF2 against r²SCAN+rVV10": {"on_each_member's_sign": {"agree": 2, "disagree": 0}, "on_each_pair's_order": {"agree": 1, "disagree": 0}, "mean_difference": -0.675, "mean_absolute_difference_as_percent_of_the_mean_size": 16.1, "mean_absolute_difference_in_changes_between_members_as_percent_of_their_mean_size": 17.2}, "RPBE against r²SCAN+rVV10": {"on_each_member's_sign": {"agree": 2, "disagree": 0}, "on_each_pair's_order": {"agree": 1, "disagree": 0}, "mean_difference": -2.21, "mean_absolute_difference_as_percent_of_the_mean_size": 52.9, "mean_absolute_difference_in_changes_between_members_as_percent_of_their_mean_size": 31.2}}}]}